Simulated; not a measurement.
{"material": "amorphous Ga₀.₉Zn₀.₁O₁.₄₅ on InGaAs₂", "family": "amorphous insulators on silicon, germanium and other cubic channels", "design": {"channel": "InGaAs2", "host": "Ga", "guest": "Zn", "share": 0.1, "nitrogen": 0}, "what": "one periodic stack of amorphous Ga₀.₉Zn₀.₁O₁.₄₅ and InGaAs₂(001), with two interfaces", "formula": "Ga88In24Zn7As40O115", "method": "A stack is periodic, with two abrupt interfaces on InGaAs₂(001), and has no native oxide, interlayer, hydrogen or fixed charge. Both of the channel's faces end in Ga and In. The insulator has just enough extra anions to take the electrons of the faces' cut bonds. The channel is an unstrained, ordered cell of eight atoms, and not a random alloy. The insulator was melted and quenched between the faces by the learned potential PET-MAD, with every mass set to 25 u, under restraints that keep the channel whole, its back bonds free of anions, the anions apart and the film unpolarised. Then r²SCAN relaxed it for up to about eight steps at one k-point, with the channel's inner planes held, and lined up the two sides by the potentials at their atoms. The insulator's edges are medians over 6 cells of the glass alone, which PET-MAD quenched and r²SCAN relaxed. They are from PBE0 with 1/ε∞ of exact exchange, in one snapshot of PET-MAD's zero-point and 300 K vibrations. The channel's edges are HSE06's at r²SCAN's lattice, with the valence edge raised as spin–orbit coupling raises r²SCAN's. The code is our DFT code, but for the channel's lattice and spin–orbit shift and the glass's ε∞, which are VASP's.", "check_against_measurements": {"summary": "This method failed its check, against internal photoemission from one group on 12 channels and photoemission from seven groups on silicon. Between channels, a change in the insulator's conduction edge over the channel's valence edge was 0.68 eV off (root mean square), where 0.5 was allowed and predicting no change gives 0.70. A change of insulator was 0.69 eV off for electrons, against 0.64, and 0.87 for holes, against 0.92. Without silica, both were about twice as far off as predicting no change. Against internal photoemission, the conduction edges of insulators other than silica lay 0.5 eV too low on silicon, on average, and 0.5 eV too high on germanium. Barriers for holes were 0.7 eV too high on average, and Al₂O₃'s and HfO₂'s on silicon 0.9 to 2.3 eV too high. Nine of the alloy channels weren't compared, SiGe among them. The channel's gap, which the barrier for electrons subtracts, is unchecked, as are the density, the permittivity and the bonds.", "properties": {}}, "caveats": ["The potential feels no long-range field, and it sets where the ions near the interface end up, and so the interface's dipole. Melting eight pairs again in r²SCAN moved their mean barriers by up to 0.7 eV, and the standard errors leave that out.", "A stack has a gap if r²SCAN gives it over 0.3 eV at its one k-point. The others are averaged in, and the mean is unsound if they are the majority.", "By our own rule, a cell is partly crystallised if its cations' strongest Bragg peak is over half a perfect crystal's. Glassy ones have 0.15 to 0.4 of it, and some lie between.", "The hybrid's gaps of these glasses can miss those of real films by about 2 eV either way. Silica's is 9.9 eV against a measured 8.9 (Afanas'ev and Stesmans, 2000)."], "this_stack": {"electron_barrier_ev": 0.785, "hole_barrier_ev": 3.231, "r2scan_gap_at_one_k_point_ev": 1.11}, "mean_of_all_stacks": {"electron_barrier_ev": 0.676, "hole_barrier_ev": 3.341, "percent_with_a_gap": 100.0}, "partly_crystallised": false, "strongest_bragg_peak_of_the_cations": 0.147, "mean_atom_of_the_channel_faces": {"bonds_to_insulator_anions": 2.312, "bonds_to_insulator_cations": 0.25, "bonds_along_the_face": 0.0, "share_with_under_four_bonds": 0.0}, "largest_force_left_ev_angstrom": 0.03, "quench_ps": 15.0, "structure_from_learned_potential": {"lattice_angstrom": [[11.782, 0.0, 0.0], [0.0, 11.782, 0.0], [0.0, 0.0, 33.917]], "sites_fractional": [["Ga", 0.0042, 0.9959, 0.4338], ["In", 0.2307, 0.2158, 0.4392], ["Ga", 0.0164, 0.5012, 0.4454], ["In", 0.275, 0.7836, 0.4237], ["Ga", 0.5081, 0.9861, 0.4289], ["In", 0.7809, 0.2839, 0.4325], ["Ga", 0.5057, 0.5436, 0.442], ["In", 0.7754, 0.6951, 0.4401], ["As", 0.1245, 0.3727, 0.395], ["As", 0.3896, 0.127, 0.3925], ["As", 0.1129, 0.8814, 0.3865], ["As", 0.3943, 0.6322, 0.3883], ["As", 0.6112, 0.3887, 0.3969], ["As", 0.8801, 0.122, 0.3916], ["As", 0.6355, 0.8566, 0.394], ["As", 0.9022, 0.6091, 0.3863], ["Ga", 0.0037, 0.2521, 0.3499], ["In", 0.2557, 0.0086, 0.3463], ["Ga", 0.9978, 0.7491, 0.3455], ["In", 0.2507, 0.4977, 0.3491], ["Ga", 0.5031, 0.258, 0.3499], ["In", 0.7466, 0.9965, 0.3483], ["Ga", 0.5102, 0.7567, 0.3469], ["In", 0.7468, 0.499, 0.3473], ["As", 0.1151, 0.125, 0.3039], ["As", 0.385, 0.375, 0.3039], ["As", 0.1151, 0.625, 0.3039], ["As", 0.385, 0.875, 0.3039], ["As", 0.6151, 0.125, 0.3039], ["As", 0.885, 0.375, 0.3039], ["As", 0.6151, 0.625, 0.3039], ["As", 0.885, 0.875, 0.3039], ["Ga", 0.0, 0.0, 0.2605], ["In", 0.25, 0.25, 0.2605], ["Ga", 0.0, 0.5, 0.2605], ["In", 0.25, 0.75, 0.2605], ["Ga", 0.5, 0.0, 0.2605], ["In", 0.75, 0.25, 0.2605], ["Ga", 0.5, 0.5, 0.2605], ["In", 0.75, 0.75, 0.2605], ["As", 0.1151, 0.375, 0.2171], ["As", 0.385, 0.125, 0.2171], ["As", 0.1151, 0.875, 0.2171], ["As", 0.385, 0.625, 0.2171], ["As", 0.6151, 0.375, 0.2171], ["As", 0.885, 0.125, 0.2171], ["As", 0.6151, 0.875, 0.2171], ["As", 0.885, 0.625, 0.2171], ["Ga", 0.0, 0.25, 0.1737], ["In", 0.25, 0.0, 0.1737], ["Ga", 0.0, 0.75, 0.1737], ["In", 0.25, 0.5, 0.1737], ["Ga", 0.5, 0.25, 0.1737], ["In", 0.75, 0.0, 0.1737], ["Ga", 0.5, 0.75, 0.1737], ["In", 0.75, 0.5, 0.1737], ["As", 0.1151, 0.125, 0.1303], ["As", 0.385, 0.375, 0.1303], ["As", 0.1151, 0.625, 0.1303], ["As", 0.385, 0.875, 0.1303], ["As", 0.6151, 0.125, 0.1303], ["As", 0.885, 0.375, 0.1303], ["As", 0.6151, 0.625, 0.1303], ["As", 0.885, 0.875, 0.1303], ["Ga", 0.0034, 0.0008, 0.0872], ["In", 0.2473, 0.2506, 0.084], ["Ga", 0.998, 0.4978, 0.0866], ["In", 0.2482, 0.7535, 0.0891], ["Ga", 0.5054, 0.0054, 0.0842], ["In", 0.7469, 0.2525, 0.0833], ["Ga", 0.5037, 0.4958, 0.0875], ["In", 0.7472, 0.7545, 0.0858], ["As", 0.1103, 0.3815, 0.0401], ["As", 0.3798, 0.1183, 0.0393], ["As", 0.1349, 0.8914, 0.0458], ["As", 0.3836, 0.6237, 0.0504], ["As", 0.6093, 0.3801, 0.0373], ["As", 0.8885, 0.1204, 0.0416], ["As", 0.6236, 0.8839, 0.0381], ["As", 0.8934, 0.6315, 0.0433], ["Ga", 0.0231, 0.2264, 0.9996], ["In", 0.2629, 0.9906, 0.987], ["Ga", 0.034, 0.7524, 0.0067], ["In", 0.2467, 0.5205, 0.0019], ["Ga", 0.4503, 0.2731, 0.9981], ["In", 0.8087, 0.958, 0.9952], ["Ga", 0.4851, 0.7522, 0.0064], ["In", 0.7321, 0.5422, 0.001], ["Zn", 0.9249, 0.5785, 0.5279], ["O", 0.8721, 0.0095, 0.7603], ["O", 0.0346, 0.673, 0.839], ["O", 0.3553, 0.2199, 0.5739], ["Ga", 0.6804, 0.197, 0.5919], ["Ga", 0.6855, 0.4878, 0.6948], ["Ga", 0.5305, 0.8774, 0.8921], ["O", 0.2139, 0.1959, 0.7263], ["O", 0.7649, 0.012, 0.6785], ["O", 0.9862, 0.2491, 0.9438], ["O", 0.1783, 0.8854, 0.9423], ["O", 0.069, 0.3808, 0.6614], ["Ga", 0.0027, 0.9247, 0.9307], ["O", 0.9918, 0.9506, 0.6299], ["O", 0.5467, 0.4669, 0.9331], ["Zn", 0.8305, 0.3289, 0.5269], ["O", 0.6291, 0.3263, 0.8762], ["Ga", 0.2036, 0.0388, 0.7357], ["Ga", 0.8993, 0.2659, 0.7088], ["Ga", 0.6682, 0.2421, 0.7716], ["Ga", 0.6054, 0.985, 0.8067], ["O", 0.6435, 0.4377, 0.7481], ["O", 0.5599, 0.0066, 0.9174], ["Ga", 0.9242, 0.6194, 0.736], ["O", 0.6388, 0.5959, 0.4655], ["Ga", 0.261, 0.7338, 0.948], ["Ga", 0.3925, 0.5511, 0.7039], ["O", 0.405, 0.1553, 0.673], ["O", 0.559, 0.068, 0.4693], ["O", 0.3744, 0.8732, 0.8854], ["O", 0.4351, 0.8618, 0.5407], ["Ga", 0.8511, 0.8761, 0.5076], ["Ga", 0.4404, 0.7254, 0.5644], ["Ga", 0.4887, 0.4145, 0.7643], ["O", 0.0865, 0.9699, 0.7072], ["O", 0.9251, 0.6139, 0.4717], ["O", 0.9737, 0.2079, 0.8097], ["Ga", 0.0277, 0.8356, 0.8383], ["O", 0.1771, 0.285, 0.4947], ["Ga", 0.2416, 0.9683, 0.8956], ["O", 0.5371, 0.5467, 0.6787], ["O", 0.1382, 0.0704, 0.7822], ["Ga", 0.6627, 0.6382, 0.5189], ["Ga", 0.5594, 0.1095, 0.6714], ["O", 0.785, 0.0183, 0.5117], ["O", 0.1791, 0.756, 0.7138], ["O", 0.1111, 0.7474, 0.6178], ["O", 0.7658, 0.3387, 0.8054], ["Ga", 0.0095, 0.391, 0.8856], ["O", 0.6668, 0.7729, 0.6773], ["O", 0.2377, 0.781, 0.4863], ["O", 0.4419, 0.6838, 0.8418], ["Ga", 0.8749, 0.053, 0.6456], ["O", 0.0636, 0.8442, 0.7825], ["O", 0.2681, 0.3064, 0.6483], ["O", 0.753, 0.5631, 0.9374], ["Ga", 0.2446, 0.3559, 0.8514], ["O", 0.8259, 0.3908, 0.6873], ["O", 0.7078, 0.1061, 0.805], ["Ga", 0.9733, 0.9027, 0.7435], ["O", 0.342, 0.3716, 0.9772], ["O", 0.0335, 0.6966, 0.5455], ["Ga", 0.8891, 0.0647, 0.551], ["Ga", 0.0353, 0.4031, 0.577], ["O", 0.771, 0.5489, 0.5437], ["O", 0.0825, 0.0469, 0.9033], ["O", 0.2955, 0.6531, 0.5513], ["O", 0.8309, 0.1532, 0.8715], ["O", 0.5043, 0.2355, 0.9472], ["O", 0.1536, 0.5021, 0.5937], ["O", 0.9625, 0.8746, 0.4685], ["Ga", 0.4554, 0.1188, 0.9131], ["Ga", 0.7647, 0.2825, 0.8563], ["O", 0.8523, 0.741, 0.6154], ["Ga", 0.435, 0.0905, 0.5524], ["Ga", 0.7416, 0.0423, 0.7303], ["O", 0.0275, 0.4177, 0.8293], ["O", 0.9529, 0.9731, 0.8376], ["O", 0.7251, 0.5776, 0.8485], ["Ga", 0.9229, 0.361, 0.7915], ["O", 0.7266, 0.5446, 0.6399], ["Zn", 0.7047, 0.7646, 0.7376], ["O", 0.2737, 0.8901, 0.6534], ["Ga", 0.1319, 0.9623, 0.6537], ["O", 0.5979, 0.6621, 0.9833], ["O", 0.3242, 0.0552, 0.5166], ["O", 0.8147, 0.1027, 0.5969], ["O", 0.7815, 0.2034, 0.7362], ["O", 0.8856, 0.7771, 0.7329], ["O", 0.7491, 0.2602, 0.9509], ["O", 0.936, 0.9119, 0.5533], ["Ga", 0.7612, 0.4805, 0.5925], ["O", 0.1422, 0.5854, 0.4702], ["O", 0.4115, 0.3824, 0.7162], ["Ga", 0.131, 0.1781, 0.9276], ["Ga", 0.7885, 0.6877, 0.6591], ["Ga", 0.4891, 0.9907, 0.736], ["O", 0.5248, 0.2729, 0.79], ["O", 0.9821, 0.8068, 0.8948], ["Ga", 0.1561, 0.7306, 0.7658], ["Ga", 0.8524, 0.169, 0.9259], ["O", 0.7338, 0.3344, 0.5744], ["Zn", 0.0578, 0.7327, 0.4858], ["Ga", 0.8217, 0.5386, 0.8899], ["O", 0.236, 0.5003, 0.829], ["Ga", 0.6035, 0.6157, 0.9318], ["O", 0.9388, 0.3539, 0.4568], ["O", 0.8711, 0.5131, 0.7751], ["Ga", 0.6258, 0.3255, 0.931], ["Ga", 0.3888, 0.4487, 0.9317], ["O", 0.5903, 0.1305, 0.5511], ["Ga", 0.4235, 0.9112, 0.6342], ["O", 0.4853, 0.464, 0.8186], ["Ga", 0.0927, 0.2321, 0.6415], ["O", 0.3326, 0.9491, 0.7333], ["Ga", 0.9361, 0.4677, 0.6597], ["O", 0.1844, 0.1036, 0.6382], ["Ga", 0.0647, 0.6732, 0.8939], ["O", 0.0082, 0.3175, 0.746], ["Ga", 0.0932, 0.5511, 0.8125], ["Ga", 0.0249, 0.2472, 0.4864], ["O", 0.5945, 0.7305, 0.8969], ["O", 0.9806, 0.6009, 0.6827], ["O", 0.7518, 0.7623, 0.4987], ["Ga", 0.1568, 0.6544, 0.5767], ["Ga", 0.2052, 0.4469, 0.6421], ["O", 0.606, 0.8703, 0.842], ["O", 0.5084, 0.9567, 0.6782], ["O", 0.8706, 0.0209, 0.9418], ["Ga", 0.3314, 0.1625, 0.6242], ["Ga", 0.6028, 0.703, 0.8383], ["O", 0.4002, 0.5518, 0.7578], ["Ga", 0.2781, 0.6184, 0.496], ["Ga", 0.3697, 0.5791, 0.81], ["Ga", 0.3595, 0.1278, 0.8214], ["O", 0.3726, 0.8192, 0.9759], ["Zn", 0.2207, 0.234, 0.5449], ["O", 0.31, 0.0806, 0.9314], ["Ga", 0.3277, 0.2673, 0.6991], ["Ga", 0.3115, 0.823, 0.7014], ["O", 0.2653, 0.7082, 0.8022], ["O", 0.1405, 0.6667, 0.9788], ["O", 0.3719, 0.3775, 0.8832], ["O", 0.73, 0.2533, 0.49], ["Ga", 0.2977, 0.768, 0.8533], ["O", 0.1417, 0.3091, 0.8916], ["O", 0.264, 0.5611, 0.6706], ["O", 0.6529, 0.6731, 0.7856], ["O", 0.464, 0.7659, 0.619], ["O", 0.0741, 0.5966, 0.7608], ["O", 0.2517, 0.0848, 0.8561], ["O", 0.4196, 0.0355, 0.604], ["O", 0.6235, 0.2094, 0.6398], ["O", 0.946, 0.1915, 0.5288], ["O", 0.9838, 0.542, 0.9041], ["Ga", 0.3421, 0.9057, 0.5015], ["O", 0.5861, 0.1185, 0.7262], ["Ga", 0.8707, 0.0834, 0.8132], ["O", 0.1758, 0.8769, 0.853], ["O", 0.4605, 0.1772, 0.8604], ["O", 0.5549, 0.6319, 0.555], ["Ga", 0.6641, 0.1162, 0.5018], ["Zn", 0.0991, 0.0538, 0.8389], ["O", 0.7741, 0.6112, 0.7107], ["Ga", 0.5381, 0.7006, 0.6633], ["O", 0.8546, 0.3843, 0.8837], ["O", 0.22, 0.6867, 0.8958], ["O", 0.9172, 0.4645, 0.6062], ["O", 0.4228, 0.7205, 0.7005], ["Ga", 0.9733, 0.814, 0.5968], ["Zn", 0.1257, 0.6688, 0.6695], ["O", 0.0801, 0.1176, 0.4566], ["O", 0.1481, 0.1446, 0.9811], ["O", 0.9586, 0.1777, 0.667], ["Ga", 0.4973, 0.33, 0.847], ["Ga", 0.1174, 0.225, 0.7753], ["O", 0.4009, 0.5409, 0.4809], ["O", 0.9431, 0.8457, 0.9763], ["O", 0.2575, 0.2625, 0.8071], ["O", 0.388, 0.9019, 0.449], ["O", 0.1002, 0.266, 0.5876], ["O", 0.4577, 0.0332, 0.7919], ["O", 0.3375, 0.5847, 0.9514], ["Ga", 0.7215, 0.5304, 0.7912], ["O", 0.9746, 0.4188, 0.5288], ["O", 0.6334, 0.9217, 0.7544]]}, "structure_after_r2scan": {"lattice_angstrom": [[11.782, 0.0, 0.0], [0.0, 11.782, 0.0], [0.0, 0.0, 33.917]], "sites_fractional": [["Ga", 0.9982, 0.9863, 0.4337], ["In", 0.2259, 0.2075, 0.4398], ["Ga", 0.012, 0.4903, 0.4474], ["In", 0.2699, 0.7762, 0.424], ["Ga", 0.4999, 0.9809, 0.4297], ["In", 0.7757, 0.2751, 0.4331], ["Ga", 0.5015, 0.5391, 0.4424], ["In", 0.7721, 0.6861, 0.4412], ["As", 0.1213, 0.3675, 0.3961], ["As", 0.3877, 0.126, 0.3931], ["As", 0.1098, 0.8752, 0.3867], ["As", 0.3926, 0.6287, 0.3882], ["As", 0.6086, 0.3834, 0.3974], ["As", 0.8771, 0.1164, 0.3918], ["As", 0.6307, 0.852, 0.3957], ["As", 0.9017, 0.6069, 0.3867], ["Ga", 0.0009, 0.2489, 0.35], ["In", 0.2532, 0.0058, 0.347], ["Ga", 0.9946, 0.7463, 0.3453], ["In", 0.2476, 0.4945, 0.3495], ["Ga", 0.5021, 0.2555, 0.3494], ["In", 0.7418, 0.9912, 0.3487], ["Ga", 0.5084, 0.7554, 0.3469], ["In", 0.745, 0.4969, 0.348], ["As", 0.1151, 0.125, 0.3039], ["As", 0.385, 0.375, 0.3039], ["As", 0.1151, 0.625, 0.3039], ["As", 0.385, 0.875, 0.3039], ["As", 0.6151, 0.125, 0.3039], ["As", 0.885, 0.375, 0.3039], ["As", 0.6151, 0.625, 0.3039], ["As", 0.885, 0.875, 0.3039], ["Ga", 0.0, 0.0, 0.2605], ["In", 0.25, 0.25, 0.2605], ["Ga", 0.0, 0.5, 0.2605], ["In", 0.25, 0.75, 0.2605], ["Ga", 0.5, 0.0, 0.2605], ["In", 0.75, 0.25, 0.2605], ["Ga", 0.5, 0.5, 0.2605], ["In", 0.75, 0.75, 0.2605], ["As", 0.1151, 0.375, 0.2171], ["As", 0.385, 0.125, 0.2171], ["As", 0.1151, 0.875, 0.2171], ["As", 0.385, 0.625, 0.2171], ["As", 0.6151, 0.375, 0.2171], ["As", 0.885, 0.125, 0.2171], ["As", 0.6151, 0.875, 0.2171], ["As", 0.885, 0.625, 0.2171], ["Ga", 0.0, 0.25, 0.1737], ["In", 0.25, 0.0, 0.1737], ["Ga", 0.0, 0.75, 0.1737], ["In", 0.25, 0.5, 0.1737], ["Ga", 0.5, 0.25, 0.1737], ["In", 0.75, 0.0, 0.1737], ["Ga", 0.5, 0.75, 0.1737], ["In", 0.75, 0.5, 0.1737], ["As", 0.1151, 0.125, 0.1303], ["As", 0.385, 0.375, 0.1303], ["As", 0.1151, 0.625, 0.1303], ["As", 0.385, 0.875, 0.1303], ["As", 0.6151, 0.125, 0.1303], ["As", 0.885, 0.375, 0.1303], ["As", 0.6151, 0.625, 0.1303], ["As", 0.885, 0.875, 0.1303], ["Ga", 0.0017, 0.0021, 0.087], ["In", 0.2458, 0.2498, 0.0841], ["Ga", 0.9976, 0.497, 0.0869], ["In", 0.2484, 0.7531, 0.0896], ["Ga", 0.5036, 0.0042, 0.0847], ["In", 0.7457, 0.2521, 0.0833], ["Ga", 0.5039, 0.4948, 0.0875], ["In", 0.7463, 0.7542, 0.0861], ["As", 0.1054, 0.3775, 0.0397], ["As", 0.3745, 0.1133, 0.0397], ["As", 0.1296, 0.8869, 0.0463], ["As", 0.3802, 0.62, 0.051], ["As", 0.6052, 0.3756, 0.037], ["As", 0.8846, 0.1191, 0.0412], ["As", 0.619, 0.8813, 0.0383], ["As", 0.8891, 0.6268, 0.0439], ["Ga", 0.017, 0.225, 0.9981], ["In", 0.2556, 0.9816, 0.9882], ["Ga", 0.0289, 0.7454, 0.0079], ["In", 0.2439, 0.5159, 0.0028], ["Ga", 0.4437, 0.2677, 0.9987], ["In", 0.8038, 0.9526, 0.9967], ["Ga", 0.4798, 0.7476, 0.0069], ["In", 0.7273, 0.5377, 0.0017], ["Zn", 0.9152, 0.568, 0.5291], ["O", 0.859, 0.9928, 0.7617], ["O", 0.0198, 0.656, 0.8421], ["O", 0.3466, 0.2047, 0.5758], ["Ga", 0.6699, 0.1862, 0.5928], ["Ga", 0.6753, 0.4731, 0.6961], ["Ga", 0.5173, 0.8647, 0.8927], ["O", 0.2062, 0.1799, 0.7283], ["O", 0.7471, 0.007, 0.6787], ["O", 0.9784, 0.2487, 0.9404], ["O", 0.17, 0.8765, 0.943], ["O", 0.0601, 0.3657, 0.6629], ["Ga", 0.9951, 0.9148, 0.9319], ["O", 0.9786, 0.9366, 0.6319], ["O", 0.5397, 0.4569, 0.9341], ["Zn", 0.8237, 0.3147, 0.5275], ["O", 0.6163, 0.313, 0.8774], ["Ga", 0.1923, 0.023, 0.7371], ["Ga", 0.8899, 0.2515, 0.7111], ["Ga", 0.6571, 0.2281, 0.7727], ["Ga", 0.5924, 0.9705, 0.8072], ["O", 0.633, 0.4234, 0.7492], ["O", 0.5426, 0.9947, 0.918], ["Ga", 0.9126, 0.6031, 0.7379], ["O", 0.6349, 0.5881, 0.4663], ["Ga", 0.2547, 0.726, 0.9484], ["Ga", 0.3815, 0.537, 0.7045], ["O", 0.3973, 0.1406, 0.6748], ["O", 0.5429, 0.0536, 0.4735], ["O", 0.361, 0.8575, 0.8869], ["O", 0.422, 0.8572, 0.5419], ["Ga", 0.8441, 0.8682, 0.508], ["Ga", 0.4297, 0.7195, 0.5651], ["Ga", 0.4786, 0.4023, 0.7651], ["O", 0.0751, 0.9527, 0.709], ["O", 0.9187, 0.6025, 0.4732], ["O", 0.9617, 0.1896, 0.8114], ["Ga", 0.014, 0.819, 0.8407], ["O", 0.1699, 0.2727, 0.496], ["Ga", 0.2294, 0.9536, 0.8954], ["O", 0.5271, 0.5329, 0.6797], ["O", 0.1235, 0.0549, 0.783], ["Ga", 0.6553, 0.6307, 0.5197], ["Ga", 0.5537, 0.0941, 0.6724], ["O", 0.7761, 0.0091, 0.5132], ["O", 0.168, 0.7379, 0.7158], ["O", 0.1005, 0.7344, 0.6196], ["O", 0.7546, 0.3239, 0.8067], ["Ga", 0.9972, 0.3665, 0.8949], ["O", 0.6566, 0.7575, 0.6785], ["O", 0.2295, 0.7724, 0.4867], ["O", 0.4303, 0.6679, 0.8436], ["Ga", 0.8628, 0.0412, 0.6466], ["O", 0.049, 0.8265, 0.7848], ["O", 0.2597, 0.2917, 0.6499], ["O", 0.7461, 0.5554, 0.9381], ["Ga", 0.2326, 0.3466, 0.8522], ["O", 0.8169, 0.3762, 0.6896], ["O", 0.6954, 0.0905, 0.8056], ["Ga", 0.9614, 0.8867, 0.7455], ["O", 0.3358, 0.3664, 0.9779], ["O", 0.0233, 0.6873, 0.5476], ["Ga", 0.881, 0.054, 0.5523], ["Ga", 0.0271, 0.3879, 0.5777], ["O", 0.7615, 0.5426, 0.5461], ["O", 0.0727, 0.0366, 0.9036], ["O", 0.2859, 0.6452, 0.5527], ["O", 0.8158, 0.1387, 0.8723], ["O", 0.4945, 0.2251, 0.9478], ["O", 0.1435, 0.4895, 0.595], ["O", 0.9557, 0.8652, 0.4691], ["Ga", 0.4432, 0.1108, 0.9137], ["Ga", 0.7516, 0.2696, 0.8576], ["O", 0.8444, 0.7256, 0.6174], ["Ga", 0.4261, 0.0746, 0.5542], ["Ga", 0.73, 0.0286, 0.7317], ["O", 0.0168, 0.3988, 0.8334], ["O", 0.9385, 0.9561, 0.8394], ["O", 0.7148, 0.5626, 0.85], ["Ga", 0.9139, 0.3443, 0.795], ["O", 0.7189, 0.5286, 0.6415], ["Zn", 0.6922, 0.7486, 0.7391], ["O", 0.2615, 0.8758, 0.6554], ["Ga", 0.1194, 0.948, 0.6554], ["O", 0.5922, 0.6555, 0.9843], ["O", 0.3089, 0.0471, 0.5192], ["O", 0.806, 0.0935, 0.598], ["O", 0.7716, 0.1889, 0.7379], ["O", 0.8743, 0.7612, 0.7343], ["O", 0.7403, 0.2485, 0.9514], ["O", 0.9266, 0.9009, 0.5548], ["Ga", 0.7535, 0.467, 0.5934], ["O", 0.1348, 0.5727, 0.474], ["O", 0.3986, 0.3695, 0.7178], ["Ga", 0.1382, 0.1632, 0.927], ["Ga", 0.7789, 0.6722, 0.6607], ["Ga", 0.4774, 0.9772, 0.7368], ["O", 0.514, 0.26, 0.7909], ["O", 0.973, 0.7925, 0.8976], ["Ga", 0.143, 0.7142, 0.768], ["Ga", 0.8441, 0.1594, 0.9261], ["O", 0.7244, 0.3221, 0.5747], ["Zn", 0.05, 0.7221, 0.4866], ["Ga", 0.8138, 0.5239, 0.891], ["O", 0.224, 0.4883, 0.8286], ["Ga", 0.5958, 0.6059, 0.9332], ["O", 0.9335, 0.3415, 0.4577], ["O", 0.8609, 0.4971, 0.7773], ["Ga", 0.6167, 0.315, 0.9322], ["Ga", 0.3816, 0.442, 0.9319], ["O", 0.581, 0.1183, 0.5526], ["Ga", 0.4112, 0.8974, 0.6364], ["O", 0.4741, 0.4519, 0.819], ["Ga", 0.0822, 0.217, 0.6427], ["O", 0.3214, 0.9337, 0.7346], ["Ga", 0.9265, 0.4515, 0.6611], ["O", 0.1744, 0.0888, 0.6402], ["Ga", 0.0532, 0.6569, 0.897], ["O", 0.9982, 0.3023, 0.7486], ["Ga", 0.0757, 0.533, 0.8153], ["Ga", 0.019, 0.2328, 0.4864], ["O", 0.5831, 0.7193, 0.898], ["O", 0.9693, 0.5849, 0.6845], ["O", 0.7456, 0.7536, 0.4999], ["Ga", 0.1471, 0.6421, 0.5782], ["Ga", 0.1958, 0.431, 0.6428], ["O", 0.5909, 0.8564, 0.8424], ["O", 0.4983, 0.9424, 0.6799], ["O", 0.8665, 0.0147, 0.9433], ["Ga", 0.3227, 0.1487, 0.626], ["Ga", 0.5906, 0.6886, 0.8399], ["O", 0.3932, 0.5421, 0.7583], ["Ga", 0.2713, 0.6111, 0.4972], ["Ga", 0.358, 0.5669, 0.8102], ["Ga", 0.3479, 0.1159, 0.8219], ["O", 0.3647, 0.8135, 0.9768], ["Zn", 0.2151, 0.2106, 0.5446], ["O", 0.2951, 0.0756, 0.931], ["Ga", 0.3187, 0.2519, 0.7005], ["Ga", 0.2986, 0.8072, 0.7031], ["O", 0.2568, 0.6975, 0.8027], ["O", 0.1349, 0.6594, 0.9797], ["O", 0.362, 0.3705, 0.8836], ["O", 0.7218, 0.2414, 0.4903], ["Ga", 0.2853, 0.752, 0.8545], ["O", 0.1394, 0.296, 0.8934], ["O", 0.2526, 0.5457, 0.6717], ["O", 0.6428, 0.6585, 0.7874], ["O", 0.4531, 0.7538, 0.62], ["O", 0.0607, 0.581, 0.7636], ["O", 0.2407, 0.0667, 0.8554], ["O", 0.4105, 0.0208, 0.606], ["O", 0.6096, 0.1976, 0.6403], ["O", 0.9403, 0.1785, 0.5291], ["O", 0.9747, 0.5242, 0.9077], ["Ga", 0.3306, 0.8997, 0.5015], ["O", 0.5759, 0.1048, 0.7275], ["Ga", 0.8569, 0.0675, 0.8156], ["O", 0.1628, 0.8604, 0.8541], ["O", 0.4458, 0.1675, 0.8612], ["O", 0.5454, 0.6286, 0.5551], ["Ga", 0.6539, 0.1059, 0.5029], ["Zn", 0.0852, 0.0391, 0.8396], ["O", 0.7626, 0.5962, 0.7127], ["Ga", 0.5272, 0.6869, 0.664], ["O", 0.8429, 0.3704, 0.8844], ["O", 0.2085, 0.6725, 0.8972], ["O", 0.908, 0.446, 0.6078], ["O", 0.411, 0.7063, 0.7006], ["Ga", 0.9629, 0.7999, 0.5973], ["Zn", 0.1138, 0.6537, 0.6709], ["O", 0.0765, 0.1069, 0.4563], ["O", 0.1364, 0.137, 0.9808], ["O", 0.9486, 0.1629, 0.6691], ["Ga", 0.4854, 0.3194, 0.8479], ["Ga", 0.108, 0.2101, 0.7766], ["O", 0.3971, 0.5408, 0.4814], ["O", 0.9374, 0.8407, 0.9784], ["O", 0.2455, 0.249, 0.8085], ["O", 0.3776, 0.8978, 0.4493], ["O", 0.0917, 0.2513, 0.589], ["O", 0.4461, 0.0211, 0.7925], ["O", 0.3359, 0.5799, 0.9519], ["Ga", 0.7116, 0.5158, 0.7932], ["O", 0.964, 0.4085, 0.5303], ["O", 0.6206, 0.9064, 0.7554]]}, "definitions": "The barrier for holes is the channel's valence edge less the insulator's, and that for electrons is the insulator's conduction edge less the channel's. By our own rule, the glass's valence edge passes over one filled level for every 20 anions, which in oxides usually puts it 0.2 to 0.7 eV under the highest, and with nitrogen can put it further. Its conduction edge passes over up to as many empty levels that are spread over fewer than ten atoms.", "run_times": ["r²SCAN and HSE06 on the channel's crystal in our DFT code (8 atoms): 279 s on 16 vCPUs (AMD EPYC).", "melt, quench and vibrations of the glass with PET-MAD, 6 runs (125 atoms): 3,439 to 6,053 s each on 4 vCPUs (AMD EPYC).", "r²SCAN relaxation of the glass in our DFT code, 6 runs (125 atoms): 181 to 2,548 s each on 16 vCPUs (AMD EPYC, Intel Xeon).", "levels of the glass in our DFT code, once with HSE06 and twice with dielectric-dependent PBE0, 6 runs (125 atoms): 420 to 865 s each on 16 vCPUs (AMD EPYC, Intel Xeon).", "melt and quench of the insulator on the channel with PET-MAD, 10 runs (274 atoms): 1,322 to 1,615 s each on 16 vCPUs (AMD EPYC).", "r²SCAN relaxation of the stack in our DFT code, 10 runs (274 atoms): 302 to 954 s each on 16 vCPUs (AMD EPYC, Intel Xeon)."]}